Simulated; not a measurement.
{"formula": "BaLa2In2", "space_group": "P4/mbm", "property": "Bader charges", "method": {"name": "r²SCAN, with Bader's analysis of the density", "program": "our DFT code", "known_error": "In our tests on over 100 crystals, our DFT code's and VASP's mean charges of an element differed by 0.01 e in the median, and by about 0.3 e at most, in perchlorates, where our DFT code's match a calculation with all the electrons."}, "notes": ["A Bader charge is not an oxidation state: in a salt it's usually smaller, and in an alloy it also counts how the atoms share the space.", "Our own script averages the atoms' charges, and gives any maximum of the density on a bond between two like atoms of a non-metal or metalloid to those atoms.", "Electrons between the atoms, as in an electride, count as an atom's unless the density has a maximum there."], "caution": "The crystal's structure or ground state is in some doubt; see the notes after the results.", "values": {"mean_charges_e": {"Ba": 1.03, "La": 1.0, "In": -1.51}, "mean_basin_volumes_Å3": {"Ba": 32.1, "La": 27.6, "In": 41.9}}, "structure": {"cell": {"a": 9.657, "c": 3.67}, "sites": [["Ba", "2a", 0, 0, 0], ["La", "4g", 0.1175, 0.6175, 0], ["In", "4h", 0.3231, 0.8231, 0.5]], "relaxed_in": "r²SCAN", "starting_structure": "a calculated one from the Alexandria database"}, "ground_state": {"method": "r²SCAN", "program": "our DFT code", "energy_above_hull_meV_per_atom": 43, "magnetic_order": "ferromagnetic", "kind_of_order_is_decided_in_this_method": false}, "notes_on_the_results": {"notes": ["The remaining notes are on the crystal's structure and ground state.", "The magnetic order is undecided, since the lowest states are too close to rank with confidence. DFT often gives a metal weak moments that the real one lacks, so this one's may not be real."]}, "run_times": {"this_property": ["Our DFT code, r²SCAN single point with Bader charges (10 atoms, 252 k-points, spin-polarised): 37 s on 16 vCPUs (AMD EPYC)."]}}